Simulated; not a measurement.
{"film": "amorphous In–Ga oxide (In:Ga = 1:1)", "defect": "one H in an oxygen vacancy", "method": "Plane-wave PAW DFT in VASP 6.6.1, with the potentials In_d, Ga_d_GW, Zn, O and H, at 450 eV, in a periodic amorphous cell of about 72 metal atoms, made self-consistent at the one k-point (¼, ¼, ¼). Each run begins with a rough one in PBEsol, which in a charged cell gives a BRMIX warning, as it starts from neutral atoms. Every run is a single point at a structure that r²SCAN relaxed in our DFT code, in a cell that a learned potential had quenched. A defect's structure is a minimum from a search about one site. It needn't be the lowest there, nor its charge the stable one. The cell has one defect for about 100 O, and a uniform background cancels any charge. Its O are matched to the perfect film's by the least movement, which also names any vacant site, and a distance from the defect is from the nearest of that site and its H. r²SCAN and LAK are meta-GGAs, and HSE06 is a screened hybrid. A shift is a core electron's binding energy, as XPS sees it, less its element's mean in the perfect cell. An initial-state shift has no hole, and is that of the depth of r²SCAN's 1s level, for the metals too. A shift with the hole comes from the cost in total energy of taking an electron from one atom's O 1s, In 3d, Ga 2p or Zn 2p shell and out of the cell, while the valence electrons relax, without spin, and the atoms and the other core electrons are held. That cost less the 1s level's depth is set against its mean over eight O, or two atoms of that metal, drawn at random from the perfect cell, and the difference is added to the initial-state shift. A defect's cell is aligned with the perfect one on the levels of the half of the atoms that lie furthest from the defect. The atoms described are any hydroxyl's O, the nearest metal to any H on metal and, where electrons are trapped, the nearby metal or pair of metals whose spheres gain most s electrons in r²SCAN. Beside an H, those must also match the metals that hold the electrons in our DFT code. If that leaves no O or no metal, the most changed one is added, which is that within 4 Å whose 1s level the defect moves most, up or down. In, Ga and Zn count as bonded to O within 2.65, 2.35 and 2.5 Å, and to H within 2.45, 2.2 and 2.25, and H to O within 1.3.", "film's_making": "The film is modelled by 8 cubic, periodic and stoichiometric cells of 180 atoms, with no surface and no hydrogen of their own. A learned potential cooled each from a melt, at 10 K/ps from 1,900 to 700 K, at no pressure. r²SCAN relaxed the cells to zero pressure, though a cube keeps a shear stress of about 1 GPa, and aged them: it put a vacancy (neutral, and +2) or a proton at each O, or a hydride beside each metal atom, relaxed, undid that and relaxed again, and kept any form that was over 0.04 eV lower with no O–O or metal–metal bond. A wider search can still find lower ones. A sputtered or ALD film isn't made so, and its structure may differ.", "known_errors": "An initial-state shift can have the wrong sign beside a defect: in our first 450 or so defects, r²SCAN's hole added 0.4 to 1.0 eV at a hydroxyl, and took 0.3 to 1.0 eV from a metal with trapped electrons, 0.2 ± 0.1 from a hydride's metal and 0.1 ± 0.2 from an O beside a vacancy. Beside a charged defect that was alone, with no free carriers, the shifts would be roughly 0.2 eV higher for each positive charge and lower for each negative one, which can be 100% of them, and that isn't added. The few drawn atoms leave the zero of the shifts with a hole unsure by about 0.04 eV, or 8% of a shift of 0.5 eV. In five defects' cells, a cutoff of 600 eV or four k-points moved r²SCAN's shifts by at most 0.01 eV, or 2% of their mean size. Between gases, such shifts were within about 5% of those of PySCF with all electrons, though each metal had only two or three gases. No larger cell was tried, and no second code has repeated a film.", "lab_check": "Against hydroxyls' measured O 1s shifts in eight crystalline hydroxides and oxyhydroxides, r²SCAN's were 14% (0.16 eV) off on average, mostly too small, which passes our bar of 25%. LAK's and HSE06's were 12% off. In amorphous InGaZnO₄, ZnGa₂O₄ and ZnAl₂O₄, seven separations of O 1s from a metal's line, less the same in that metal's own oxide, were 92% (0.23 eV) off in r²SCAN, which misses that bar, though the sources themselves scatter by 0.1 to 0.3 eV. The shifts of metal–metal bonds in GaSe and InSe had the right sign and were 33% too small, but are too few for a test. No shift at a vacancy or a hydride was checked.", "series": "XPS shifts: single H atoms in oxygen vacancies in amorphous In–Ga oxide (In:Ga = 1:1)", "cell": {"name": "cell 2, site 170", "atoms_with_no_defect": "In36 Ga36 O108", "side_Å": 13.21, "film's_density_g/cm³": 6.02}, "charge": "+1", "hydrogen_is": "H on metal", "metals_about_the_vacant_site_in_the_perfect_film": "In2Ga", "atoms_within_4_Å_of_the_defect_or_described_below,_by_their_numbers_in_this_cell,_xyz_in_Å": "the vacant site: -0.21 0.22 -0.05; H 179: 0.00 0.00 0.00; Ga 70: -0.37 -0.68 1.40; In 11: 1.72 0.54 -0.73; O 89: 0.37 1.82 -1.79; O 149: -1.56 0.38 2.22; O 134: -2.92 -0.16 -0.10; O 116: 2.42 -1.27 0.25; In 30: -2.38 1.67 0.84; O 146: -1.23 -2.28 1.09; O 107: 1.03 -0.59 2.61; O 140: -0.85 2.97 0.57; Ga 45: 0.60 -1.66 -2.54; Ga 66: -0.91 1.11 -2.95; O 78: -0.94 -0.71 -2.95; O 81: 0.31 -2.97 -1.31; O 106: 2.09 -0.62 -2.44; Ga 36: -3.04 -1.79 0.71; O 117: -2.60 1.70 -2.26; Ga 40: 2.38 -1.79 2.03; O 173: 3.14 1.81 0.01; In 5: -0.25 3.76 -1.28; Ga 58: 0.78 0.86 3.81", "atoms": [{"line": "O 1s of atom 134", "is": "the most changed O within 4 Å", "neighbours_(and_how_many_O_each_metal_has)": "Ga at 1.83 Å (4 O), In at 2.11 Å (6 O), In at 2.12 Å (5 O)", "from_the_defect_Å": 2.74, "in_the_perfect_film": "Ga at 1.85 Å (5 O), In at 2.07 Å (5 O), In at 2.09 Å (6 O)", "moved_from_there_Å": 0.48, "initial-state_shift_in_r²SCAN_eV": 0.03, "of_which_the_change_from_the_perfect_film_eV": 0.32, "shift_with_the_hole_eV": {"r²SCAN": 0.05, "LAK": 0.05, "HSE06": 0.06}}, {"line": "Ga 2p of atom 70", "is": "the nearest metal to an H on metal", "neighbours": "O at 1.79, 1.84 and 1.85 Å; H at 1.60 Å; nearest metal Ga at 2.98 Å", "from_the_defect_Å": 1.6, "in_the_perfect_film": "O at 1.81, 1.85, 1.85 and 1.86 Å; nearest metal Ga at 2.85 Å", "moved_from_there_Å": 0.16, "initial-state_shift_in_r²SCAN_eV": 0.45, "of_which_the_change_from_the_perfect_film_eV": 0.43, "shift_with_the_hole_eV": {"r²SCAN": 0.3, "LAK": 0.27, "HSE06": 0.3}}], "other_atoms_within_4_Å": {"columns": "the atom (and its neighbours), its distance from the defect in Å, its initial-state shift in r²SCAN, and the change in that from the perfect film, in eV", "rows": ["In 11 (4 O and 1 H, was 5 O) 1.94 0.60 0.75", "O 89 (In2Ga) 2.43 0.13 0.31", "O 149 (In2Ga, was In2Ga2) 2.65 -0.36 -0.18", "O 116 (In2Ga) 2.74 -0.15 0.15", "In 30 (5 O, was 6 O) 2.76 0.28 0.32", "O 146 (InGa2, was In2Ga2) 2.81 0.71 0.17", "O 107 (Ga3) 2.87 0.76 -0.08", "O 140 (In2Ga) 2.89 -0.08 0.16", "Ga 45 (4 O) 3.10 -0.05 0.05", "Ga 66 (4 O) 3.11 -0.24 0.03", "O 78 (InGa2) 3.13 0.16 0.09", "O 81 (In2Ga) 3.26 0.02 0.05", "O 106 (In2Ga) 3.27 0.19 0.18", "Ga 36 (4 O, was 5 O) 3.56 0.54 0.09", "O 117 (InGa2) 3.58 0.48 -0.01", "Ga 40 (4 O) 3.60 -0.01 0.03", "O 173 (In2Ga) 3.63 0.41 0.15", "In 5 (5 O) 3.75 0.16 0.07", "Ga 58 (4 O) 3.98 0.03 -0.05"]}, "initial-state_shifts_in_r²SCAN_of_the_cell's_107_O": {"mean_change_from_the_perfect_film_of_the_12_within_4_Å_eV": 0.11, "greatest_eV": {"here": 1.09, "at_the_same_sites_in_the_perfect_film": 1.05}, "number_over_+0.8_eV": {"here": 3, "at_the_same_sites_in_the_perfect_film": 2}}, "rough_addition_to_the_shifts_beside_the_defect_if_it_were_alone,_with_no_background_or_free_carriers,_as_a_point_charge_in_the_film's_calculated_static_permittivity_eV": 0.2, "mean_seconds_for_one_hole_on_16_vCPUs,_with_the_last_two_starting_from_r²SCAN's_orbitals": {"the start in PBEsol": 271, "r²SCAN": 423, "LAK": 563, "HSE06": 2902}, "run_times": ["r²SCAN ground state, with core levels and field gradients, in VASP, 2 runs (180 atoms): 407 to 738 s each on 16 vCPUs (AMD EPYC, Intel Xeon).", "single points with a core hole in r²SCAN, then LAK, then HSE06, in VASP, 2 runs (180 atoms): 3,991 to 4,331 s each on 16 vCPUs (AMD EPYC, Intel Xeon).", "LAK ground state, with core levels and field gradients, in VASP (180 atoms): 885 s on 16 vCPUs (AMD EPYC).", "HSE06 ground state, with core levels and field gradients, in VASP (180 atoms): 3,862 s on 16 vCPUs (AMD EPYC)."]}